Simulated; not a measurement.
{"formula": "Zn2MnPd2O8", "space_group": "C2/m", "property": "electronic permittivity and Born charges", "method": {"name": "HSE06 perturbation theory, with the ions held, on the structure from r²SCAN, in its magnetic order and averaged over that order's domains", "program": "dft", "known_error": "In our tests of HSE06 on 15 magnetic insulators, beside four in which it gave no value or didn't finish, the electronic permittivity was typically 6% from the measured one, and no crystal's mean error was much over 10%, except in two compounds of Eu, whose values were 20 and 51% too high."}, "notes": ["The indices and the reflectance, at normal incidence, hold well below the gap and above the vibrations, and the polarisability is by Clausius and Mossotti's relation. A single permittivity is a mean over directions, and the single index and the reflectance follow from the mean electronic permittivity. The principal indices are listed lowest first, and the birefringence is their spread.", "Tensors have x along a and y in the plane of a and b, and a Born tensor is that of the atom at its site's listed position, with a row for each direction of the field. An element's sites are numbered in the structure's order.", "The structure's stability wasn't tested in HSE06.", "The remaining notes are on the crystal's structure and ground state.", "r²SCAN can choose the wrong magnetic order, or give one to a crystal that really has none."], "caution": "Some of these results are doubtful; see the notes after them.", "structure": {"cell": {"a": 9.649, "b": 5.927, "c": 5.028, "beta": 100.17}, "sites": [["Zn", "4i", 0.2981, 0, 0.9238], ["Mn", "2a", 0, 0, 0], ["Pd", "4h", 0, 0.2504, 0.5], ["O", "4i", 0.105, 0, 0.3533], ["O", "4i", 0.3886, 0, 0.6099], ["O", "8j", 0.1176, 0.2223, 0.8734]], "relaxed_in": "r²SCAN", "starting_structure": "a calculated one, made by putting other elements into a structure from the Materials Project or the Crystallography Open Database and relaxing it with the learned potential PET-OMat"}, "values": {"electronic_permittivity": 6.33, "refractive_index": 2.52, "principal_refractive_indices": [2.139, 2.669, 2.7], "birefringence": 0.561, "reflectance_below_the_gap": 0.186, "electronic_polarisability_Å3_per_formula_unit": 21.6, "electronic_permittivity_tensor": [[4.6, 0, -0.24], [0, 7.29, 0], [-0.24, 0, 7.1]], "born_charges_e": [{"site": "Zn", "mean": 2.6, "tensor": [[3.13, 0, 0.12], [0, 2.29, 0], [0.38, 0, 2.38]]}, {"site": "Mn", "mean": 4.04, "tensor": [[2.49, 0, -1.71], [0, 3.69, 0], [-1.91, 0, 5.93]]}, {"site": "Pd", "mean": 3.34, "tensor": [[1.2, 0, 0.08], [0, 4.92, 0], [-0.09, 0, 3.9]]}, {"site": "O1", "mean": -2.09, "tensor": [[-0.81, 0, 0.52], [0, -2.82, 0], [0.33, 0, -2.64]]}, {"site": "O2", "mean": -1.7, "tensor": [[-1.24, 0, 0.57], [0, -2.6, 0], [0.91, 0, -1.26]]}, {"site": "O3", "mean": -2.08, "tensor": [[-1.76, -0.46, -0.22], [-0.68, -1.82, 0.24], [-0.28, 0.48, -2.67]]}]}, "ground_state": {"method": "r²SCAN", "program": "dft", "energy_above_hull_meV_per_atom": 39, "magnetic_order": "antiferromagnetic"}, "notes_on_the_results": {"notes": ["Where the gap without exact exchange is narrow or closed, as it is here, HSE06's electronic permittivity can be far off.", "The remaining notes are on the crystal's structure and ground state.", "Without a U, the gap in r²SCAN of a compound with moments on an open d shell can be several times too narrow."]}, "run_times": {"this_property": ["HSE06 single point (26 atoms, 18 k-points, spin-polarised): 32 s on 16 vCPUs (AMD EPYC).", "HSE06 DFPT permittivity and Born charges with their ground state (26 atoms, 18 k-points, further k-points of its own for the field's response, spin-polarised): 7.6 min on 32 vCPUs (AMD EPYC).", "Together these used 4.2 vCPU-hours."]}}